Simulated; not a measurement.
{"formula": "Hf2TiNiPd3As4", "space_group": "Pm", "property": "electric field gradients and quadrupole couplings", "method": {"name": "r²SCAN", "program": "our DFT code", "known_error": "In our tests on 74 crystals, 83 quadrupole couplings of various elements lay typically 10% from the measured ones, and within 25% four times in five, though small ones can be far off."}, "notes": ["The gradients are for atoms at rest. Vzz is the tensor's principal value of largest size. A coupling is the size of eQVzz/h, for the isotope's tabulated quadrupole moment Q (Stone, IAEA, INDC(NDS)-0833, 2021). A site's number counts its element's sites in the structure's order.", "Spin–orbit coupling is left out, which can move the gradients at and beside Hf. In our tests it moved some heavy elements' by next to nothing, and Bi's in Bi₂Se₃ by over half.", "The gradient at Ni is less sure than the known error says. In our repeats of gradients over 0.3 × 10²¹ V/m² that passed our other checks, our DFT code's and VASP's sizes differed by over a quarter at 17 of 48 sites of Ni and 12 of 44 of Ir, against 4% of all others."], "caution": "Some of these results are doubtful; see the notes after them.", "values": {"sites": {"Hf1": {"Vzz_1e21_V_per_m2": -8.2, "asymmetry": 0.66, "isotope": "177Hf", "quadrupole_coupling_size_MHz": 668, "highest_NQR_line_MHz": 137}, "Hf2": {"Vzz_1e21_V_per_m2": 12.2, "asymmetry": 0.89, "isotope": "177Hf", "quadrupole_coupling_size_MHz": 991, "highest_NQR_line_MHz": 194}, "Ti": {"Vzz_1e21_V_per_m2": -2.46, "asymmetry": 0.4, "isotope": "49Ti", "quadrupole_coupling_size_MHz": 14.7, "highest_NQR_line_MHz": 3.09}, "Ni": {"Vzz_1e21_V_per_m2": -1.94, "asymmetry": 0.6, "isotope": "61Ni", "quadrupole_coupling_size_MHz": 7.6, "highest_NQR_line_MHz": 4.02}, "Pd1": {"Vzz_1e21_V_per_m2": null}, "Pd2": {"Vzz_1e21_V_per_m2": null}, "Pd3": {"Vzz_1e21_V_per_m2": null}, "As1": {"Vzz_1e21_V_per_m2": 13.3, "asymmetry": 0.82, "Vzz_axis": "at 44° to its shortest bond (to Pd)", "isotope": "75As", "quadrupole_coupling_size_MHz": 100, "highest_NQR_line_MHz": 55.5}, "As2": {"Vzz_1e21_V_per_m2": -2.28, "asymmetry": 0.51, "Vzz_axis": "along b", "isotope": "75As", "quadrupole_coupling_size_MHz": 17.1, "highest_NQR_line_MHz": 8.92}, "As3": {"Vzz_1e21_V_per_m2": 5.17, "asymmetry": 0.38, "Vzz_axis": "at 14° to its shortest bond (to Pd)", "isotope": "75As", "quadrupole_coupling_size_MHz": 38.9, "highest_NQR_line_MHz": 19.9}, "As4": {"Vzz_1e21_V_per_m2": 10.0, "asymmetry": 0.57, "Vzz_axis": "towards a neighbouring Pd", "isotope": "75As", "quadrupole_coupling_size_MHz": 75.4, "highest_NQR_line_MHz": 39.7}}}, "structure": {"cell": {"a": 6.473, "b": 3.839, "c": 7.487, "beta": 90.03}, "sites": [["Hf", "1a", 0, 0, 0], ["Hf", "1b", 0.0816, 0.5, 0.3819], ["Ti", "1a", 0.5107, 0, 0.8665], ["Ni", "1a", 0.9128, 0, 0.6336], ["Pd", "1a", 0.4056, 0, 0.2554], ["Pd", "1b", 0.1663, 0.5, 0.7492], ["Pd", "1b", 0.7011, 0.5, 0.1199], ["As", "1a", 0.3186, 0, 0.574], ["As", "1a", 0.7966, 0, 0.3321], ["As", "1b", 0.298, 0.5, 0.0591], ["As", "1b", 0.7668, 0.5, 0.78]], "relaxed_in": "r²SCAN", "starting_structure": "a calculated one from the Open Quantum Materials Database"}, "ground_state": {"method": "r²SCAN", "program": "our DFT code", "energy_above_hull_meV_per_atom": 19, "magnetic_order": "none"}, "notes_on_the_results": {"notes": ["In 10²¹ V/m², Vzz comes out as −2.95 (asymmetry 0.23) at Pd1, +3.26 (asymmetry 0.34) at Pd2 and −1.91 (asymmetry 0.80) at Pd3. That isn't given as a value, since it's what is left of large parts that cancel, on which our codes have disagreed.", "By Löwdin's projections, As1's p orbital along the axis of Vzz holds 1.17 electrons, and the two across it 1.30 each on average; As3's p orbital along the axis of Vzz holds 1.28 electrons, and the two across it 1.31 each on average; As4's p orbital along the axis of Vzz holds 1.21 electrons, and the two across it 1.31 each on average. These counts move charge from anions to cations, so they compare only between sites with like neighbours, and to about 0.03 electron. In our tests an imbalance of under 0.2 electron followed the gradient poorly.", "At Hf1, Hf2, Ti and Ni, a coarser mesh of k-points may change the gradient by up to a quarter, or by 0.04 × 10²¹ V/m² where it is small.", "Where the asymmetry is near 1, Vzz's sign and axis say little.", "The remaining notes are on the crystal's structure and ground state.", "The ground state's bands, in r²SCAN, touch or overlap only slightly, and that functional can close a real gap."]}, "run_times": {"this_property": ["Our DFT code, r²SCAN single point with electric field gradients, 2 runs (11 atoms): 32 s (480 k-points) and 84 s (1,008 k-points) on 16 vCPUs (Intel Xeon).", "Our DFT code, r²SCAN single point (11 atoms, 480 k-points): 54 s on 16 vCPUs (Intel Xeon).", "Together these used 45 vCPU-minutes."]}}